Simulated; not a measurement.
{"formula": "Sc4AuC2As", "space_group": "P-6m2", "property": "a calculation that gave no result", "of": {"calculation": "magnetocrystalline anisotropy", "settings": {"functional": "r2SCAN", "self-consistent": false}}, "method": {"name": "magnetocrystalline anisotropy, for the crystal as relaxed in r²SCAN", "program": "dft"}, "caution": "The crystal's structure or ground state is in some doubt; see the notes after the results.", "structure": {"cell": {"a": 3.432, "c": 12.994}, "sites": [["Sc", "2g", 0, 0, 0.352], ["Sc", "2h", "1/3", "2/3", 0.1653], ["Au", "1a", 0, 0, 0], ["C", "2i", "2/3", "1/3", 0.252], ["As", "1d", "1/3", "2/3", 0.5]], "relaxed_in": "r²SCAN", "starting_structure": "a calculated one from the Open Quantum Materials Database"}, "ground_state": {"method": "r²SCAN", "program": "dft", "energy_above_hull_meV_per_atom": 83, "magnetic_order": "ferromagnetic", "kind_of_order_is_decided_in_this_method": false}, "notes_on_the_results": {"notes": ["The anisotropy is not settled, since the spins' response to spin–orbit coupling could not be solved.", "The remaining notes are on the crystal's structure and ground state.", "DFT often gives a metal weak moments that the real one lacks, so this one's may not be real."]}, "run_times": {"this_calculation": ["r²SCAN single point with force-theorem magnetic anisotropy, stopped by an error (8 atoms, 363 k-points, spin-polarised): 17 s on 16 vCPUs (AMD EPYC)."]}}